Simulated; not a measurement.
{"formula": "Ca(H2PO2)2", "space_group": "C2/c", "property": "electronic permittivity and Born charges", "method": {"name": "HSE06 perturbation theory, with the ions held, on the structure from r²SCAN+rVV10", "program": "dft", "known_error": "In our tests of HSE06 on 19 crystals without moments, the electronic permittivity was typically 2% from the measured one, and at worst 35% too low, but no tested crystal was molecular or hydrogen-bonded."}, "notes": ["The indices and the reflectance, at normal incidence, hold well below the gap and above the vibrations, and the polarisability is by Clausius and Mossotti's relation. A single permittivity is a mean over directions, and the single index and the reflectance follow from the mean electronic permittivity. The principal indices are listed lowest first, and the birefringence is their spread.", "Tensors have x along a and y in the plane of a and b, and a Born tensor is that of the atom at its site's listed position, with a row for each direction of the field. An element's sites are numbered in the structure's order.", "The structure's stability wasn't tested in HSE06.", "The remaining notes are on the crystal's structure and ground state.", "The gap in r²SCAN+rVV10 is typically 20 to 30% too narrow, by our tests."], "values": {"electronic_permittivity": 2.45, "refractive_index": 1.57, "principal_refractive_indices": [1.543, 1.571, 1.584], "birefringence": 0.041, "reflectance_below_the_gap": 0.049, "electronic_polarisability_Å3_per_formula_unit": 10.5, "electronic_permittivity_tensor": [[2.42, 0, 0.04], [0, 2.51, 0], [0.04, 0, 2.43]], "born_charges_e": [{"site": "Ca", "mean": 2.49, "tensor": [[2.47, 0, 0.11], [0, 2.68, 0], [0.03, 0, 2.33]]}, {"site": "H1", "mean": -0.22, "tensor": [[-0.19, 0.02, -0.07], [0, -0.2, 0.06], [-0.04, 0.06, -0.28]]}, {"site": "H2", "mean": -0.23, "tensor": [[-0.29, -0.04, 0.05], [-0.04, -0.19, -0.01], [0.04, 0, -0.21]]}, {"site": "P", "mean": 2.36, "tensor": [[2.12, 0.02, 0.3], [0.08, 2.88, 0.31], [0.27, 0.38, 2.08]]}, {"site": "O1", "mean": -1.62, "tensor": [[-1.5, -0.56, -0.37], [-0.59, -1.73, -0.28], [-0.36, -0.33, -1.63]]}, {"site": "O2", "mean": -1.53, "tensor": [[-1.37, -0.54, 0.03], [-0.6, -2.11, 0.07], [0.07, 0.08, -1.13]]}]}, "structure": {"cell": {"a": 14.968, "b": 5.665, "c": 6.483, "beta": 102.4}, "sites": [["Ca", "4e", 0, 0.1712, 0.25], ["H", "8f", 0.1735, 0.2211, 0.9357], ["H", "8f", 0.2239, 0.3104, 0.6473], ["P", "8f", 0.1439, 0.3113, 0.7296], ["O", "8f", 0.0768, 0.1326, 0.6075], ["O", "8f", 0.1114, 0.439, 0.2406]], "relaxed_in": "r²SCAN+rVV10", "starting_structure": "a calculated one from the Materials Project"}, "ground_state": {"method": "r²SCAN+rVV10", "program": "dft", "energy_above_hull_meV_per_atom": 52, "magnetic_order": "none"}, "notes_on_the_results": {"notes": ["Light that passes straight through the layers has indices of 1.552 and 1.584, which differ by 0.032."]}, "run_times": {"this_property": ["HSE06 single point (22 atoms, 15 k-points): 13 s on 16 vCPUs (AMD EPYC).", "HSE06 DFPT permittivity and Born charges with their ground state (22 atoms, 15 k-points, further k-points of its own for the field's response): 35 s on 16 vCPUs (AMD EPYC).", "Together these used 13 vCPU-minutes."]}}